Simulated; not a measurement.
{"formula": "MgSO4", "space_group": "Cmcm", "property": "band gap under pressure", "method": {"name": "r²SCAN, from cells of slightly less and more volume with the shape and atoms relaxed, at 0 K", "program": "dft", "known_error": "In our tests of r²SCAN on nine mostly stiff crystals without moments, the gap's dE/d ln V was on average 1.0 eV from the measured one and its dE/dP 7 meV per GPa, though a soft crystal's error per GPa can be many times that."}, "notes": ["The remaining notes are on the crystal's structure and ground state.", "The gap in r²SCAN is typically 20 to 30% too narrow, by our tests."], "structure": {"cell": {"a": 5.183, "b": 7.9, "c": 6.464}, "sites": [["Mg", "4a", 0, 0, 0], ["S", "4c", 0, 0.3509, 0.25], ["O", "8f", 0, 0.2492, 0.0622], ["O", "8g", 0.2346, 0.4622, 0.25]], "relaxed_in": "r²SCAN", "starting_structure": "a measured one from the Crystallography Open Database"}, "values": {"gap_slope_with_pressure_meV_per_GPa": 72.1, "gap_slope_with_log_volume_eV": -5.13, "least_direct_gap_slope_with_log_volume_eV": -6.55, "hydrostatic_bulk_modulus_GPa": 71.2}, "measured": ["Measured: bulk modulus 64.11 GPa (neutron powder diffraction to 6.4 GPa at room temperature)."], "ground_state": {"method": "r²SCAN", "program": "dft", "energy_above_hull_meV_per_atom": 0, "band_gap_eV": 6.59, "magnetic_order": "none"}, "notes_on_the_results": {"notes": ["With 2% less and more volume (steps of 0.02 in ln V), and the shape and atoms relaxed, the pressure changes by +1.49 and −1.35 GPa, which is a bulk modulus of 71.2 GPa. Each 1% of volume changes a by 0.11%, b by 0.35% and c by 0.54%.", "The r²SCAN gap changes by +104 meV when squeezed and by −101 meV when stretched, so dE/d ln V is −5.13 eV and dE/dP is 72.1 meV per GPa.", "The least direct gap changes by +132 meV when squeezed and by −130 meV when stretched, so its dE/d ln V is −6.55 eV and its dE/dP is 92.0 meV per GPa."]}, "run_times": {"this_property": ["r²SCAN relaxation in a fixed cell, 6 runs (12 atoms, 320 k-points): from 5 s (2 steps) to 25 s (5 steps) on 16 vCPUs, summing to 80 s.", "r²SCAN single point with band energies, 3 runs (12 atoms, 72 k-points, bands at 54 k-points): 6 s each on 4 vCPUs (AMD EPYC), summing to 18 s.", "Together these used 23 vCPU-minutes."]}}